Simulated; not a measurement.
{"formula": "Rb2Ag2ZrSe2S2", "space_group": "C2", "property": "refractive index and optical absorption", "method": {"name": "r²SCAN+rVV10 by independent particles, moved to HSE06's gap, without excitons, local fields, phonons or spin–orbit coupling", "program": "dft", "known_error": "In our tests on 54 crystals with direct gaps over 1.2 eV, it missed the refractive index measured below the gap by 3% on average, while Abbe numbers were about a quarter too high, and absorption near the edge was often only half the measured."}, "notes": ["The onsets share the error of HSE06's gap. In our tests on nine compounds of Cu with an early transition metal, HSE06 was usually too wide, by 0.3 eV on average, and in two such oxides of Ag it was within 0.25.", "Coordinates of k are in the reciprocal axes of the conventional cell.", "The remaining notes are on the crystal's structure and ground state.", "r²SCAN+rVV10 puts Cu's and Ag's filled d levels too high, so such a compound's gap is typically 0.6 to 1.1 eV too narrow, and can close."], "values": {"refractive_index_at_long_wavelengths": 2.25, "electronic_permittivity": 5.06, "refractive_index_at_589_nm": 2.39, "refractive_index_at_589_nm_by_polarisation": {"along b": 2.36, "along c": 2.4, "along a": 2.41}, "birefringence_at_long_wavelengths": 0.049, "birefringence_at_589_nm": 0.054, "abbe_number": 11, "onset_of_direct_absorption_at_1_per_μm_eV": 3.2, "onset_above_band_gap_eV": 0.44, "onset_of_direct_absorption_at_10_per_μm_eV": 3.56, "direct_absorption_at_589_nm_per_μm": 0, "efficiency_of_an_ideal_solar_cell_0.5_μm_thick_by_direct_absorption_percent": 2.3}, "structure": {"cell": {"a": 6.116, "b": 13.592, "c": 6.098, "beta": 91.16}, "sites": [["Rb", "4c", 0.2544, 0, 0.2669], ["Ag", "2a", 0, 0.7403, 0], ["Ag", "2b", 0, 0.2419, 0.5], ["Zr", "2a", 0, 0.244, 0], ["Se", "4c", 0.2421, 0.3551, 0.2399], ["S", "4c", 0.2226, 0.1376, 0.7771]], "relaxed_in": "r²SCAN+rVV10", "starting_structure": "a calculated one from the Open Quantum Materials Database"}, "ground_state": {"method": "r²SCAN+rVV10", "program": "dft", "energy_above_hull_meV_per_atom": 33, "magnetic_order": "none"}, "notes_on_the_results": {"notes": ["Every transition is moved up by 0.59 eV, which makes the least direct gap 3.18 eV, as in HSE06. The band gap in HSE06 is 2.76 eV, and without phonons nothing is absorbed between the two.", "The transition across r²SCAN+rVV10's least direct gap, at the zone-boundary point k = (0, 0, 0.5), is weak: its Kane energy 2|p|²/m is 0.32 eV, as a mean over polarisations. The first transition at that point whose mean Kane energy is 1 eV or more lies 1.38 eV higher.", "Some polarisation reaches 1 per μm at 3.18 eV, and at 3.43 eV all of them do, a spread of 0.25 eV. The first polarisation lies along b and the last at 21° from c, 90° apart.", "Up to 10 eV, the mean ε₂, smoothed by 0.1 eV, has peaks of 7.6 at 4.4 eV and 5.0 at 8.1 eV.", "Sunlight (AM1.5G) offers 3.5 mA/cm² above the band gap of 2.76 eV, of which a film 500 nm thick on a mirror, with no reflection at its front, absorbs 1.0 by direct transitions. With only the radiative loss of a perfect absorber with that gap, a film's efficiency would be 2.3%. With so indirect a gap a real film also absorbs with a phonon's help, as silicon does, and could be far more efficient."]}, "run_times": {"this_property": ["HSE06 single point with band energies (9 atoms, 36 k-points, bands at 4 k-points): 28 s on 16 vCPUs (Intel Xeon).", "r²SCAN+rVV10 single point with independent-particle optics (9 atoms, 64 k-points, 32-point k-mesh for the optics, 107 bands, k·p interpolation between the k-points): 3.2 min on 4 vCPUs (Intel Xeon).", "r²SCAN+rVV10 single point with independent-particle optics (9 atoms, 64 k-points, 1 k-point for the optics, 25 empty bands): 96 s on 4 vCPUs (Intel Xeon).", "Together these used 27 vCPU-minutes."]}}